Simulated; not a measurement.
{"formula": "BiRhSe", "space_group": "P2_13", "property": "spin–orbit splittings at the band edges", "method": {"name": "r²SCAN with spin–orbit coupling", "program": "dft", "known_error": "In our tests on 11 semiconductors with no atom heavier than tellurium, r²SCAN's split-off energies were typically 5% under the measured ones (in Carrier and Wei, arXiv:cond-mat/0403409), while its gaps are usually too narrow, and its spin splittings have had only one test against measurement (Sakano et al., arXiv:1205.3005)."}, "notes": ["The bands, and so the gap, were made self-consistent with spin–orbit coupling, with no atom moved.", "Coordinates of k are in the reciprocal axes of the conventional cell.", "The remaining notes are on the crystal's structure and ground state.", "The ground state's two gaps alone don't show whether spin–orbit coupling has inverted the bands.", "Without spin–orbit coupling, the gap in r²SCAN of a compound of Pb, Bi or Po can be far wider than the real one, as it is in PbTe and Bi₂Te₃.", "With spin–orbit coupling a gap in r²SCAN is usually too narrow, unless the bands are inverted, so it needn't be nearer the real one than the gap without."], "caution": "Some of these results are doubtful; see the notes after them.", "structure": {"cell": {"a": 6.34}, "sites": [["Bi", "4a", 0.3709, 0.3709, 0.3709], ["Rh", "4a", 0.0127, 0.0127, 0.0127], ["Se", "4a", 0.6219, 0.6219, 0.6219]], "relaxed_in": "r²SCAN", "starting_structure": "a calculated one from the Materials Project"}, "values": {"r²SCAN_gap_without_the_coupling_eV": 0.43, "r²SCAN_gap_with_the_coupling_eV": 0.32, "valence_top_at": "near k = (0.38, 0, 0.33)", "conduction_bottom_at": "near k = (0.46, 0.46, 0.46)", "valence_spin_splitting_meV": 210, "conduction_spin_splitting_meV": 7}, "ground_state": {"method": "r²SCAN", "program": "dft", "energy_above_hull_meV_per_atom": 0, "magnetic_order": "none"}, "notes_on_the_results": {"notes": ["In so narrow a gap the coupling may have inverted the bands, which this calculation doesn't check.", "Without the coupling, neither edge is a threefold level that lies clear of the other bands, so no split-off energy is given.", "Spins at the valence edge: the band's two branches lie 210 meV apart. The edge is a valley away from the k-points at which time reversal makes them meet, so it has no Rashba coefficient.", "Spins at the conduction edge: the band's two branches lie 6.9 meV apart. The edge lies 0.063 Å⁻¹ from R, where time reversal makes them meet, and 39 meV lower than the band there. That is more than the splitting, so the edge has been moved by something else, and no Rashba coefficient describes it."]}, "run_times": {"this_property": ["r²SCAN+SOC single point with band energies (12 atoms, 54 k-points, with a search for the band edges): 8.2 min on 16 vCPUs (AMD EPYC)."]}}